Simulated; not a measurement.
{"formula": "RhPd3Pt8", "space_group": "P1", "property": "plasma frequency and Fermi velocity", "method": {"name": "r²SCAN", "program": "The DFT code and BoltzTraP2 26.3.1", "known_error": "In our tests on 28 metals, its plasma frequencies missed the measured ones by 13% in the median and were mostly too high, most of all in the magnets Fe and FeSn, at 1.7 and 2.6 times the measured."}, "notes": ["These are the figures of the magnetic order that is given, and can change much with that order.", "The remaining notes are on the crystal's structure and ground state.", "The magnetic orders were compared without spin–orbit coupling, which is strong on Rh, and can change which is lowest.", "r²SCAN can give a metal moments that are too large, or that the real one lacks, and can choose the wrong order."], "caution": "Some of these results are doubtful; see the notes after them.", "structure": {"cell": {"a": 4.802, "b": 5.548, "c": 7.343, "alpha": 112.1, "beta": 90.11, "gamma": 90.03}, "sites": [["Rh", "1a", 0, 0, 0], ["Pd", "1a", 0.3335, 0.3342, 0.6685], ["Pd", "1a", 0.1665, 0.9173, 0.3326], ["Pd", "1a", 0.4981, 0.2527, 1.0042], ["Pt", "1a", 0.3316, 0.8353, 0.6717], ["Pt", "1a", 0.1637, 0.4157, 0.3316], ["Pt", "1a", 0.5007, 0.7568, 0.0045], ["Pt", "1a", 0.8339, 0.586, 0.6707], ["Pt", "1a", 0.8338, 0.084, 0.6715], ["Pt", "1a", 0.6695, 0.1691, 0.3354], ["Pt", "1a", 0.6649, 0.6699, 0.3377], ["Pt", "1a", 0.9976, 0.5007, 1.0003]], "relaxed_in": "r²SCAN", "starting_structure": "a calculated one from the Alexandria database"}, "values": {"plasma_frequency_eV": null, "rms_fermi_velocity_1e5_m_per_s": null, "resistivity_times_mean_free_path_1e-16_ohm_m2": null, "spin_polarisation_of_current_percent": null}, "ground_state": {"method": "r²SCAN", "program": "dft", "energy_above_hull_meV_per_atom": 13, "magnetic_order": "ferromagnetic"}, "notes_on_the_results": {"notes": ["The sums over the Fermi surface are at 300 K, without spin–orbit coupling. The plasma frequency is Drude's, unscreened. All electrons are taken to have one mean free path λ, which isn't calculated. Correlations that make electrons heavier are left out. The figures below failed a check, so they are only a guide, and aren't given as values.", "The plasma frequency is 5.27 eV along b, 4.71 at 8° from a and 4.42 at 8° from the normal to the ab plane, with a root mean square of 4.81. The root-mean-square velocity is 3.16 × 10⁵ m/s.", "The resistivity times λ is 6.68 × 10⁻¹⁶ Ω m² along b, 8.04 at 4° from a and 9.00 at 5° from the normal to the ab plane, with a harmonic mean of 7.79.", "The mean plasma frequency is 3.48 eV for the majority spin and 3.33 eV for the minority spin, which add in squares. In these sums the two spins have 0.60 and 0.75 states per eV and atom, with root-mean-square velocities of 3.43 and 2.92 × 10⁵ m/s. With one relaxation time, the current's spin polarisation is 4%, in favour of the majority spin.", "These figures aren't settled: between the two densest k-meshes that were used, the lowest, the middle and the highest plasma frequency differ by 0.25, 0.30 and 0.32 eV, and their root mean square by 6%.", "These figures fail our check of the slopes at some points, where the interpolated ones are about 8% too shallow.", "The remaining notes are on the crystal's structure and ground state.", "The crystal's relaxation moved far from the starting structure."]}, "run_times": {"this_property": ["r²SCAN single point with band energies, 66 runs (12 atoms, 480 k-points, spin-polarised): from 94 s (bands at 352 k-points) to 6.9 min (bands at 336 k-points) on 16 vCPUs, summing to 4.2 h.", "BoltzTraP2, band interpolation and Boltzmann transport, 3 runs (12 atoms, 29 bands): from 12 s (211 irreducible k-points) to 30 s (1,684 irreducible k-points) on 4 vCPUs (Intel Xeon), summing to 62 s.", "BoltzTraP2, band interpolation and Boltzmann transport, 2 runs (12 atoms): 64 s (29 bands, 4,762 irreducible k-points) and 10 min (30 bands, 14,114 irreducible k-points) on 32 vCPUs.", "Together these used 73 vCPU-hours."]}}